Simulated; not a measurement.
{"formula": "ScP5", "space_group": "P2_1/m", "property": "spin–orbit splittings at the band edges", "method": {"name": "r²SCAN with spin–orbit coupling", "program": "dft", "known_error": "In our tests on 11 semiconductors with no atom heavier than tellurium, r²SCAN's split-off energies were typically 5% under the measured ones (in Carrier and Wei, arXiv:cond-mat/0403409), while its gaps are usually too narrow, and its spin splittings have had only one test against measurement (Sakano et al., arXiv:1205.3005)."}, "notes": ["The bands, and so the gap, were made self-consistent with spin–orbit coupling, with no atom moved.", "The crystal has an inversion, which with time reversal keeps every level twofold, so no band's spins are split.", "Coordinates of k are in the reciprocal axes of the conventional cell."], "caution": "The crystal's structure or ground state is in some doubt; see the notes after the results.", "structure": {"cell": {"a": 4.824, "b": 9.172, "c": 5.213, "beta": 103.18}, "sites": [["Sc", "2e", -0.0054, 0.25, 0.3465], ["P", "2e", 0.2624, 0.25, 0.8835], ["P", "4f", 0.2778, 0.5273, 0.4045], ["P", "4f", 0.3825, 0.5949, 0.04]], "relaxed_in": "r²SCAN", "starting_structure": "a calculated one, made by putting other elements into a structure from the Materials Project or the Crystallography Open Database and relaxing it with the learned potential PET-OMat"}, "values": {"r²SCAN_gap_without_the_coupling_eV": 0.44, "r²SCAN_gap_with_the_coupling_eV": 0.44, "valence_top_at": "zone-boundary point k = (0.5, 0, 0)", "conduction_bottom_at": "near k = (0, 0.16, 0.5)", "valence_spin_splitting_meV": 0, "valence_spin_splitting_coefficient_α_eV_Å": 0, "conduction_spin_splitting_meV": 0, "conduction_spin_splitting_coefficient_α_eV_Å": 0}, "ground_state": {"method": "r²SCAN", "program": "dft", "energy_above_hull_meV_per_atom": 44, "magnetic_order": "none"}, "notes_on_the_results": {"notes": ["Without the coupling, neither edge is a threefold level that lies clear of the other bands, so no split-off energy is given.", "The remaining notes are on the crystal's structure and ground state.", "In r²SCAN, a gap as narrow as this crystal's is often half the real one, or less."]}, "run_times": {"this_property": ["r²SCAN+SOC single point with band energies (12 atoms, 60 k-points, with a search for the band edges over many further k-points): 18 s on 16 vCPUs (AMD EPYC)."]}}